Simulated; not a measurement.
{"material": "amorphous SiO₂/largely crystalline HfO₂ with an oxide layer of Gd, at 3.6×10¹⁴ cations/cm²", "family": "thinner and thicker dipole layers between amorphous silica and largely crystalline hafnia", "design": {"dopant": "Gd", "codopant": null, "share": 50, "cations": 4}, "added_cations_1e14_per_cm2": {"Gd": 3.63}, "method": "Learned potentials made this structure. NEP89 quenched the two films, and PET-MAD relaxed them, and then, with every mass set to 25 u, melted the middle of the stack at 5000 K, held it at 3200 K for 4.5 ps, cooled it to 1400 K in 9 ps and then to 100 K, and relaxed it. r²SCAN in VASP at 420 eV (PAW, Γ point, dipole correction) then relaxed it for up to 12 steps, towards 0.12 eV/Å. Atoms tagged 0 stayed where the potentials put them, and those tagged 2 moved as one body. A threshold shift is the vacuum step of a blank, which is the same stack with a layer of HfO₂, less this stack's. The learned potential is poor for open 4f shells, so it melted Y in place of Gd, and only the DFT relaxation tells the two apart. There Gd is trivalent, with its 4f electrons held in the core, so their levels are left out of the gap. Our DFT code has no PAW file of Eu, Gd or Yb with 4f in the core, so VASP calculated these cells. The undoped ones are our DFT code's. The blank's layer has as many cations as this one. What HSE06 adds to the blank is taken from a blank with eight. No cell was tested for whether bonds still join the silica to the hafnia.", "check_against_measurements": "At this dose the method failed its check. With La, Al and Y, mean shifts from the blank were 0.165 V off, where predicting no shift gives 0.166, though the three came out in the measured order. From the stack with no layer, which wasn't the check's zero, they were 0.05 V off. The measured values were interpolated or scaled from other doses, and the other elements and quantities are unchecked at this one. Measured with Gd alone, in other stacks: about −0.35 V from a cap of unknown dose, though +0.11 V without the gate's silicon overlayer (Caraveo-Frescas et al., Applied Physics Letters, 2012).", "limits": "There is no silicon channel, gate metal or fixed charge, and the layer was put at the interface by hand. The potentials have no explicit long-range electrostatics. PET-MAD's energies favour large dipoles more than r²SCAN's do, so it probably exaggerates differences between layers. The slab's free faces can set its gap. The melt's height is fixed by an assumed volume for each oxide, which the added thickness mostly repeats.", "note": "This is one small glass. Its step scatters from glass to glass by 0.6 to 1.2 V, depending on the layer, so only the mean of many is a prediction. A state's shares are of its weight inside VASP's PAW spheres, and another division would give other shares.", "zero_of_the_shifts": "The blank only adds HfO₂ to HfO₂, which should shift nothing, yet its vacuum step lies 0.21 ± 0.05 V from that of the stack with no layer, for an unknown cause. So the zero of these shifts is unsure by about that much, and those from the blank were mostly more negative than the measured ones.", "threshold_shift_of_all_cells_V": {"mean": -0.266, "standard_error": 0.08, "cells": 127, "mean_from_the_stack_with_no_layer": -0.051}, "r2SCAN": {"vacuum_step_hafnia_less_silica_eV": 0.174, "slab_gap_eV": 3.235, "highest_filled_state_shares": {"O": 0.95, "Si": 0.0, "Hf": 0.05, "Gd": 0.0}, "lowest_empty_state_shares": {"O": 0.08, "Si": 0.02, "Hf": 0.0, "Gd": 0.9}, "threshold_shift_V": -1.363, "largest_force_left_eV_per_angstrom": 0.245, "dopants": {"Gd": {"effective_coordination_number": 4.67, "oxygen_bond_angstrom": 2.268, "share_of_its_oxygens_on_Si": 0.58, "share_of_its_oxygens_on_Hf": 0.68}}, "Si_O_Si_bridges": 42, "oxygens_on_one_Si": 13, "O_O_bonds": 0}, "structure_from_the_learned_potentials": {"cell_angstrom": [10.5, 10.5, 28.0], "elements": "O O Si O O O O O O O Si O O O Si Si O O Si Si O O Si Si O O Si O Si Si O Si Si Si Si Si O Si Si O Si O Si O O O O O Si O O O O O O Si O O O O O O O Si O O Si O O O O O O Hf Hf Hf O O O Hf O O O O O Hf O O O Hf Hf Hf O O O Hf O O O O O Hf O O O O O O O Hf O O O O Hf O Hf O O Hf Hf O O O Hf O O O O O Hf O Hf Hf Hf Hf O Hf O O O Hf O Hf O O O Gd Gd O Gd Gd O O", "tags": "1010001011010010111101101000001110001111111110101111000010000010000101112211222121112211111212222121121221212212111112122111222222211112111222211111111111", "positions_angstrom": [[8.382, 8.83, 10.07], [10.096, 2.97, 6.142], [0.922, 9.981, 11.305], [10.276, 7.886, 8.265], [8.275, 9.634, 7.621], [0.673, 5.413, 7.383], [8.009, 4.333, 13.306], [6.567, 9.819, 5.476], [0.997, 6.197, 9.809], [1.114, 0.95, 11.959], [7.968, 6.648, 6.491], [3.145, 8.46, 14.85], [10.433, 0.871, 7.686], [6.603, 4.826, 8.483], [4.149, 7.649, 13.808], [10.237, 1.318, 6.131], [1.496, 5.247, 12.207], [3.034, 0.766, 14.636], [0.434, 1.795, 15.926], [2.126, 5.483, 10.714], [8.426, 7.992, 5.635], [2.186, 3.038, 12.995], [8.462, 3.384, 12.096], [3.906, 7.888, 8.041], [3.322, 6.548, 10.837], [9.047, 0.356, 5.507], [1.273, 0.52, 8.517], [5.052, 3.951, 6.661], [8.095, 9.594, 6.009], [8.754, 8.41, 8.573], [8.149, 4.188, 10.701], [3.492, 8.142, 11.045], [3.189, 2.59, 9.88], [2.573, 0.771, 5.977], [4.541, 2.48, 7.112], [5.128, 10.182, 6.142], [2.15, 8.947, 11.477], [0.768, 2.257, 12.857], [8.595, 8.82, 11.694], [8.5, 7.374, 12.31], [7.232, 0.697, 13.246], [4.44, 8.368, 12.34], [2.723, 4.788, 13.384], [2.708, 4.115, 10.092], [3.999, 1.937, 11.125], [2.347, 10.496, 7.413], [7.795, 1.89, 12.119], [4.578, 6.407, 7.892], [7.88, 3.788, 9.123], [10.107, 3.214, 12.166], [7.763, 0.636, 14.707], [7.212, 2.325, 9.218], [7.896, 7.128, 8.06], [5.435, 1.147, 6.824], [3.135, 2.264, 6.316], [9.962, 4.317, 7.104], [7.469, 9.922, 12.204], [4.354, 2.448, 8.718], [2.32, 7.533, 7.802], [6.473, 6.124, 6.133], [8.878, 5.3, 6.38], [1.109, 0.936, 5.296], [4.069, 8.596, 9.557], [0.96, 6.769, 8.277], [9.624, 3.639, 8.551], [4.681, 8.892, 7.027], [5.628, 5.337, 7.284], [1.912, 1.793, 9.299], [3.78, 10.468, 5.218], [10.084, 9.408, 11.971], [0.244, 1.975, 14.323], [0.78, 10.043, 9.689], [5.809, 5.665, 20.772], [7.064, 2.163, 22.353], [4.023, 2.129, 13.665], [5.709, 2.06, 18.648], [8.532, 5.667, 20.958], [5.81, 2.163, 20.771], [5.772, 0.414, 22.728], [1.828, 6.858, 15.548], [5.77, 7.42, 22.727], [6.628, 7.709, 17.82], [9.597, 2.489, 16.522], [2.994, 6.475, 13.647], [0.517, 3.915, 22.719], [9.648, 7.415, 21.246], [7.174, 2.708, 17.491], [5.486, 7.028, 14.372], [4.002, 2.237, 17.581], [8.495, 7.03, 17.367], [0.188, 9.293, 18.358], [7.066, 9.162, 22.353], [4.3, 0.542, 19.267], [3.284, 2.166, 20.967], [5.812, 9.16, 20.77], [9.646, 3.915, 21.245], [0.518, 0.414, 22.72], [7.598, 5.459, 18.534], [8.534, 9.164, 20.959], [5.661, 1.066, 12.957], [9.99, 7.363, 19.018], [4.396, 7.418, 21.257], [4.94, 3.963, 19.195], [8.213, 7.413, 22.776], [2.958, 3.915, 22.779], [2.25, 5.807, 17.257], [5.77, 3.917, 22.728], [10.084, 5.596, 17.12], [8.211, 3.915, 22.772], [1.809, 9.164, 22.353], [9.627, 0.306, 19.003], [0.516, 7.415, 22.72], [4.627, 3.145, 15.223], [0.343, 0.218, 16.233], [3.239, 4.005, 16.719], [4.233, 4.306, 13.036], [2.483, 1.793, 18.815], [0.56, 5.659, 20.763], [4.897, 5.238, 16.789], [1.81, 5.663, 22.352], [7.065, 5.665, 22.353], [4.477, 7.396, 19.179], [9.074, 8.905, 17.072], [2.129, 3.799, 18.723], [9.647, 0.416, 21.247], [3.282, 9.168, 20.967], [2.957, 0.416, 22.782], [3.282, 5.667, 20.966], [0.556, 2.163, 20.765], [8.213, 0.414, 22.775], [4.398, 0.416, 21.258], [1.89, 0.011, 18.259], [5.64, 5.827, 18.592], [0.804, 5.365, 18.691], [5.386, 9.18, 18.514], [4.398, 3.918, 21.256], [9.835, 3.989, 19.096], [2.57, 10.014, 16.187], [1.422, 8.384, 16.809], [0.559, 9.16, 20.765], [8.53, 2.164, 20.959], [1.811, 2.165, 22.351], [2.956, 7.415, 22.78], [8.654, 4.072, 17.417], [0.154, 6.813, 14.628], [1.749, 2.378, 16.649], [7.856, 5.514, 15.985], [6.022, 1.267, 10.586], [6.034, 5.018, 14.824], [4.27, 9.575, 17.002], [9.701, 5.866, 13.119], [8.381, 0.56, 16.929], [6.668, 0.235, 18.248], [2.22, 4.673, 14.969]]}, "structure_after_r2SCAN": {"cell_angstrom": [10.5, 10.5, 28.0], "elements": "O O Si O O O O O O O Si O O O Si Si O O Si Si O O Si Si O O Si O Si Si O Si Si Si Si Si O Si Si O Si O Si O O O O O Si O O O O O O Si O O O O O O O Si O O Si O O O O O O Hf Hf Hf O O O Hf O O O O O Hf O O O Hf Hf Hf O O O Hf O O O O O Hf O O O O O O O Hf O O O O Hf O Hf O O Hf Hf O O O Hf O O O O O Hf O Hf Hf Hf Hf O Hf O O O Hf O Hf O O O Gd Gd O Gd Gd O O", "tags": "1010001011010010111101101000001110001111111110101111000010000010000101112211222121112211111212222121121221212212111112122111222222211112111222211111111111", "positions_angstrom": [[8.418, 8.783, 10.08], [10.096, 2.97, 6.142], [1.003, 9.921, 11.29], [10.276, 7.886, 8.265], [8.275, 9.634, 7.621], [0.673, 5.413, 7.383], [8.148, 4.107, 13.235], [6.567, 9.819, 5.476], [1.028, 6.197, 9.796], [1.235, 0.895, 11.902], [7.968, 6.648, 6.491], [3.586, 8.471, 14.672], [10.433, 0.871, 7.686], [6.603, 4.826, 8.483], [4.518, 7.648, 13.599], [10.237, 1.318, 6.131], [1.673, 5.289, 12.182], [3.315, 0.757, 14.354], [0.904, 1.8, 15.715], [2.194, 5.5, 10.664], [8.426, 7.992, 5.635], [2.39, 3.049, 12.791], [8.66, 3.307, 11.954], [3.906, 7.888, 8.041], [3.407, 6.568, 10.686], [9.047, 0.356, 5.507], [1.273, 0.52, 8.517], [5.052, 3.951, 6.661], [8.095, 9.594, 6.009], [8.754, 8.41, 8.573], [8.162, 4.152, 10.648], [3.583, 8.149, 10.971], [3.213, 2.582, 9.884], [2.573, 0.771, 5.977], [4.541, 2.48, 7.112], [5.128, 10.182, 6.142], [2.247, 8.907, 11.481], [0.964, 2.282, 12.686], [8.687, 8.72, 11.705], [8.597, 7.268, 12.31], [7.467, 0.702, 13.092], [4.672, 8.404, 12.133], [2.966, 4.818, 13.214], [2.746, 4.118, 10.031], [4.084, 1.895, 11.08], [2.347, 10.496, 7.413], [8.056, 1.778, 11.898], [4.578, 6.407, 7.892], [7.878, 3.776, 9.085], [10.298, 3.19, 11.961], [8.04, 0.702, 14.534], [7.221, 2.309, 9.095], [7.896, 7.128, 8.06], [5.435, 1.147, 6.824], [3.135, 2.264, 6.316], [9.962, 4.317, 7.104], [7.572, 9.831, 12.193], [4.354, 2.448, 8.718], [2.32, 7.533, 7.802], [6.473, 6.124, 6.133], [8.878, 5.3, 6.38], [1.109, 0.936, 5.296], [4.095, 8.67, 9.492], [0.96, 6.769, 8.277], [9.624, 3.639, 8.551], [4.681, 8.892, 7.027], [5.628, 5.337, 7.284], [1.929, 1.786, 9.299], [3.78, 10.468, 5.218], [10.167, 9.343, 11.943], [0.484, 2.117, 14.182], [0.852, 9.993, 9.669], [6.357, 5.674, 20.432], [7.612, 2.172, 22.013], [4.23, 2.143, 13.389], [6.188, 2.09, 18.328], [9.08, 5.676, 20.618], [6.358, 2.173, 20.431], [6.32, 0.423, 22.388], [2.238, 6.918, 15.353], [6.318, 7.429, 22.387], [7.156, 7.75, 17.462], [10.105, 2.448, 16.436], [3.337, 6.494, 13.471], [1.065, 3.925, 22.379], [10.196, 7.424, 20.906], [7.612, 2.802, 17.158], [5.876, 6.991, 14.051], [4.461, 2.293, 17.333], [9.024, 7.073, 17.022], [0.724, 9.298, 18.127], [7.614, 9.171, 22.013], [4.811, 0.554, 18.941], [3.832, 2.175, 20.627], [6.36, 9.169, 20.429], [10.194, 3.924, 20.905], [1.066, 0.424, 22.38], [8.105, 5.508, 18.119], [9.082, 9.173, 20.619], [5.905, 1.128, 12.783], [10.521, 7.331, 18.69], [4.944, 7.427, 20.917], [5.45, 3.996, 18.879], [8.761, 7.422, 22.436], [3.506, 3.924, 22.439], [2.744, 5.872, 17.038], [6.318, 3.927, 22.388], [10.58, 5.559, 16.776], [8.759, 3.924, 22.431], [2.357, 9.173, 22.013], [10.173, 0.324, 18.732], [1.064, 7.424, 22.38], [4.857, 3.164, 14.946], [0.855, 0.21, 15.931], [3.659, 4.036, 16.489], [4.452, 4.311, 12.782], [2.96, 1.827, 18.569], [1.108, 5.668, 20.423], [5.358, 5.234, 16.514], [2.358, 5.672, 22.012], [7.613, 5.674, 22.012], [5.017, 7.425, 18.841], [9.616, 8.932, 16.841], [2.592, 3.827, 18.437], [10.195, 0.425, 20.907], [3.83, 9.177, 20.627], [3.505, 0.425, 22.442], [3.83, 5.676, 20.626], [1.104, 2.172, 20.425], [8.761, 0.423, 22.434], [4.946, 0.425, 20.918], [2.392, 0.058, 17.99], [6.151, 5.853, 18.269], [1.284, 5.402, 18.384], [5.9, 9.208, 18.178], [4.946, 3.927, 20.916], [10.314, 4.018, 18.789], [3.043, 10.043, 15.954], [1.954, 8.42, 16.648], [1.107, 9.17, 20.425], [9.078, 2.173, 20.619], [2.359, 2.174, 22.011], [3.504, 7.424, 22.44], [9.166, 4.073, 17.152], [0.53, 7.143, 14.548], [2.233, 2.39, 16.392], [8.425, 5.65, 15.479], [6.111, 1.131, 10.459], [6.335, 4.928, 14.508], [4.816, 9.689, 16.668], [9.678, 5.899, 13.567], [8.864, 0.542, 16.67], [7.17, 0.278, 18.007], [2.501, 4.718, 14.8]]}, "run_times": ["melt and quench of 2 cells with the learned potential PET-MAD, 64 runs (154 atoms): 1,945 to 4,539 s each on 4 vCPUs (AMD EPYC, Intel Xeon).", "r²SCAN relaxation in VASP, 128 runs (154 atoms): 628 to 22,147 s each on 16 vCPUs (AMD EPYC, Intel Xeon).", "HSE06 single point in VASP, 4 runs (154 atoms): 990 to 1,889 s each on 16 vCPUs (AMD EPYC)."]}